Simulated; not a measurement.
{"material": "amorphous B₀.₈Hf₀.₂O₁.₆ on 4H-SiC", "family": "amorphous insulators on GaN and silicon carbide", "design": {"channel": "4H-SiC", "host": "B", "guest": "Hf", "share": 0.2, "nitrogen": 0}, "what": "one periodic stack of amorphous B₀.₈Hf₀.₂O₁.₆ and 4H-SiC(0001), with two interfaces", "formula": "Hf9B36C120H24O84Si120", "method": "Quenched from the melt with the learned potential PET-MAD, and partly relaxed in r²SCAN with the channel's inner planes held. The barriers use this stack's line-up, HSE06 edges for the channel, and dielectric-dependent PBE0 edges for the vibrating glass. The channel is two mirrored halves, whose backs are capped with hydrogen and face each other across a gap.", "check_against_measurements": {"summary": "Barriers for holes were compared with 18 photoemission values from three groups, mostly of simple oxides on GaN. A change of insulator within one group's values was 0.63 eV off, against 1.03 eV for predicting no change, but among the metal oxides alone it was hardly better than predicting no change. Barriers for electrons failed the same check (1.6 eV off, no better than no change), and oxynitrides, the interface's own dipole and the other properties are unchecked.", "properties": {"barrier for holes": {"bar": "missed, with an error in a change of 0.63 eV, where 0.5 was allowed and predicting no change gives 1.03", "least_change_taken_as_resolved": "0.65 eV"}}, "failed": {"barrier for electrons": "an error in a change of 1.63 eV, against a bar of 0.50 and 1.60 for predicting no change"}}, "known_limit": "Against 12 measured cases on GaN and SiC, ten of this method's conduction edges were within about 0.8 eV, as often high as low. MgO's was about 3 eV too low, and that of an oxide of Al and Ti 1.5 eV too high. So a change in the barrier for electrons between insulators was no better than predicting none.", "caveats": ["By our own rule, a cell is partly crystallised if its cations' strongest Bragg peak is over half a perfect crystal's. Glassy ones have 0.15 to 0.4 of it, and some lie between.", "The hybrid's gaps of these glasses can miss those of real films by about 2 eV either way. Silica's is 9.9 eV against a measured 8.9 (Afanas'ev and Stesmans, 2000), and MgO's barriers on GaN are 2.3 eV for holes and 0.1 for electrons, against a measured 1.2 and 2.8 (Supardan and colleagues, 2019)."], "quench_ps": 13.8, "partly_crystallised": false, "strongest_bragg_peak_of_the_cations": 0.162, "barriers_ev": {"electrons": 3.106, "holes": 2.793}, "r2scan_gap_at_one_k_point_ev": 2.008, "largest_force_left_ev_angstrom": 0.101, "structure_from_learned_potential": {"lattice_angstrom": [[9.228, 5.328, 0.0], [-9.228, 5.328, 0.0], [0.0, 0.0, 47.432]], "sites_fractional": [["Si", 0.9964, 0.5048, 0.5781], ["Si", 0.1684, 0.8354, 0.5771], ["Si", 0.9995, 0.9983, 0.5799], ["Si", 0.1637, 0.3415, 0.5761], ["Si", 0.335, 0.6695, 0.578], ["Si", 0.3397, 0.173, 0.5789], ["Si", 0.4967, 0.4946, 0.5785], ["Si", 0.6626, 0.8323, 0.5796], ["Si", 0.5011, 0.9986, 0.578], ["Si", 0.6686, 0.3303, 0.5767], ["Si", 0.8329, 0.6636, 0.5776], ["Si", 0.8292, 0.1708, 0.5785], ["C", 0.1663, 0.6675, 0.5648], ["C", 0.3345, 0.0037, 0.5654], ["C", 0.167, 0.1693, 0.567], ["C", 0.3354, 0.5022, 0.5642], ["C", 0.5003, 0.8337, 0.5637], ["C", 0.5028, 0.3341, 0.5642], ["C", 0.6651, 0.6655, 0.5664], ["C", 0.8335, 0.0017, 0.567], ["C", 0.6644, 0.1643, 0.5634], ["C", 0.8312, 0.4993, 0.5634], ["C", 0.9995, 0.8338, 0.5649], ["C", 0.9949, 0.3359, 0.5642], ["Si", 0.1666, 0.6666, 0.5249], ["Si", 0.3339, 0.001, 0.5251], ["Si", 0.1665, 0.1667, 0.5255], ["Si", 0.3343, 0.5009, 0.5246], ["Si", 0.5003, 0.8335, 0.5247], ["Si", 0.5006, 0.3334, 0.5246], ["Si", 0.6659, 0.6662, 0.5255], ["Si", 0.8331, 0.0003, 0.5258], ["Si", 0.6662, 0.1659, 0.5244], ["Si", 0.8329, 0.4997, 0.5243], ["Si", 0.9997, 0.8335, 0.5249], ["Si", 0.9984, 0.3339, 0.5246], ["C", 0.1667, 0.5, 0.5115], ["C", 0.3333, 0.8333, 0.5115], ["C", 0.1667, 1.0, 0.5115], ["C", 0.3333, 0.3333, 0.5115], ["C", 0.5, 0.6667, 0.5115], ["C", 0.5, 0.1667, 0.5115], ["C", 0.6667, 0.5, 0.5115], ["C", 0.8333, 0.8333, 0.5115], ["C", 0.6667, 1.0, 0.5115], ["C", 0.8333, 0.3333, 0.5115], ["C", 0.0, 0.6667, 0.5115], ["C", 0.0, 0.1667, 0.5115], ["Si", 0.1667, 0.5, 0.4716], ["Si", 0.3333, 0.8333, 0.4716], ["Si", 0.1667, 1.0, 0.4716], ["Si", 0.3333, 0.3333, 0.4716], ["Si", 0.5, 0.6667, 0.4716], ["Si", 0.5, 0.1667, 0.4716], ["Si", 0.6667, 0.5, 0.4716], ["Si", 0.8333, 0.8333, 0.4716], ["Si", 0.6667, 1.0, 0.4716], ["Si", 0.8333, 0.3333, 0.4716], ["Si", 0.0, 0.6667, 0.4716], ["Si", 0.0, 0.1667, 0.4716], ["C", 0.1667, 0.6667, 0.4583], ["C", 0.3333, 0.0, 0.4583], ["C", 0.1667, 0.1667, 0.4583], ["C", 0.3333, 0.5, 0.4583], ["C", 0.5, 0.8333, 0.4583], ["C", 0.5, 0.3333, 0.4583], ["C", 0.6667, 0.6667, 0.4583], ["C", 0.8333, 0.0, 0.4583], ["C", 0.6667, 0.1667, 0.4583], ["C", 0.8333, 0.5, 0.4583], ["C", 0.0, 0.8333, 0.4583], ["C", 0.0, 0.3333, 0.4583], ["Si", 0.1667, 0.6667, 0.4185], ["Si", 0.3333, 0.0, 0.4185], ["Si", 0.1667, 0.1667, 0.4185], ["Si", 0.3333, 0.5, 0.4185], ["Si", 0.5, 0.8333, 0.4185], ["Si", 0.5, 0.3333, 0.4185], ["Si", 0.6667, 0.6667, 0.4185], ["Si", 0.8333, 0.0, 0.4185], ["Si", 0.6667, 0.1667, 0.4185], ["Si", 0.8333, 0.5, 0.4185], ["Si", 0.0, 0.8333, 0.4185], ["Si", 0.0, 0.3333, 0.4185], ["C", 1.0, 0.5, 0.4054], ["C", 0.1667, 0.8333, 0.4054], ["C", 0.0, 0.0, 0.4054], ["C", 0.1667, 0.3333, 0.4054], ["C", 0.3333, 0.6667, 0.4054], ["C", 0.3333, 0.1667, 0.4054], ["C", 0.5, 0.5, 0.4054], ["C", 0.6667, 0.8333, 0.4054], ["C", 0.5, 1.0, 0.4054], ["C", 0.6667, 0.3333, 0.4054], ["C", 0.8333, 0.6667, 0.4054], ["C", 0.8333, 0.1667, 0.4054], ["Si", 1.0, 0.5, 0.3654], ["Si", 0.1667, 0.8333, 0.3654], ["Si", 0.0, 0.0, 0.3654], ["Si", 0.1667, 0.3333, 0.3654], ["Si", 0.3333, 0.6667, 0.3654], ["Si", 0.3333, 0.1667, 0.3654], ["Si", 0.5, 0.5, 0.3654], ["Si", 0.6667, 0.8333, 0.3654], ["Si", 0.5, 1.0, 0.3654], ["Si", 0.6667, 0.3333, 0.3654], ["Si", 0.8333, 0.6667, 0.3654], ["Si", 0.8333, 0.1667, 0.3654], ["C", 0.1667, 0.6667, 0.3521], ["C", 0.3333, 0.0, 0.3521], ["C", 0.1667, 0.1667, 0.3521], ["C", 0.3333, 0.5, 0.3521], ["C", 0.5, 0.8333, 0.3521], ["C", 0.5, 0.3333, 0.3521], ["C", 0.6667, 0.6667, 0.3521], ["C", 0.8333, 0.0, 0.3521], ["C", 0.6667, 0.1667, 0.3521], ["C", 0.8333, 0.5, 0.3521], ["C", 0.0, 0.8333, 0.3521], ["C", 0.0, 0.3333, 0.3521], ["H", 0.1667, 0.6667, 0.3296], ["H", 0.3333, 0.0, 0.3296], ["H", 0.1667, 0.1667, 0.3296], ["H", 0.3333, 0.5, 0.3296], ["H", 0.5, 0.8333, 0.3296], ["H", 0.5, 0.3333, 0.3296], ["H", 0.6667, 0.6667, 0.3296], ["H", 0.8333, 0.0, 0.3296], ["H", 0.6667, 0.1667, 0.3296], ["H", 0.8333, 0.5, 0.3296], ["H", 0.0, 0.8333, 0.3296], ["H", 0.0, 0.3333, 0.3296], ["Si", 0.0007, 0.5043, 0.0011], ["Si", 0.1718, 0.8332, 0.0009], ["Si", 0.0045, 0.9972, 0.9987], ["Si", 0.161, 0.3323, 0.0007], ["Si", 0.3355, 0.6664, 0.0008], ["Si", 0.3349, 0.1728, 0.001], ["Si", 0.4981, 0.4941, 0.0021], ["Si", 0.6588, 0.8264, 0.0008], ["Si", 0.4942, 0.9981, 0.9998], ["Si", 0.6708, 0.3355, 0.9997], ["Si", 0.8328, 0.667, 0.9994], ["Si", 0.8405, 0.1694, 0.999], ["C", 0.1705, 0.6675, 0.0139], ["C", 0.3326, 0.0037, 0.0135], ["C", 0.165, 0.1665, 0.0131], ["C", 0.3319, 0.4976, 0.0133], ["C", 0.4986, 0.8349, 0.014], ["C", 0.5034, 0.3321, 0.0145], ["C", 0.6652, 0.6639, 0.0135], ["C", 0.8332, 0.9962, 0.011], ["C", 0.6679, 0.1648, 0.0109], ["C", 0.8327, 0.5014, 0.0136], ["C", 0.0023, 0.8313, 0.0126], ["C", 0.9986, 0.3355, 0.0142], ["Si", 0.1675, 0.6668, 0.0535], ["Si", 0.3331, 0.0008, 0.0533], ["Si", 0.166, 0.1663, 0.053], ["Si", 0.3327, 0.4995, 0.0533], ["Si", 0.4997, 0.8339, 0.0535], ["Si", 0.5011, 0.3331, 0.0537], ["Si", 0.6667, 0.6661, 0.0533], ["Si", 0.8335, 0.9994, 0.0523], ["Si", 0.6671, 0.1664, 0.0523], ["Si", 0.8328, 0.5003, 0.0532], ["Si", 0.0004, 0.833, 0.0528], ["Si", 0.9995, 0.3337, 0.0534], ["C", 0.1667, 0.5, 0.0662], ["C", 0.3333, 0.8333, 0.0662], ["C", 0.1667, 1.0, 0.0662], ["C", 0.3333, 0.3333, 0.0662], ["C", 0.5, 0.6667, 0.0662], ["C", 0.5, 0.1667, 0.0662], ["C", 0.6667, 0.5, 0.0662], ["C", 0.8333, 0.8333, 0.0662], ["C", 0.6667, 1.0, 0.0662], ["C", 0.8333, 0.3333, 0.0662], ["C", 0.0, 0.6667, 0.0662], ["C", 0.0, 0.1667, 0.0662], ["Si", 0.1667, 0.5, 0.1062], ["Si", 0.3333, 0.8333, 0.1062], ["Si", 0.1667, 1.0, 0.1062], ["Si", 0.3333, 0.3333, 0.1062], ["Si", 0.5, 0.6667, 0.1062], ["Si", 0.5, 0.1667, 0.1062], ["Si", 0.6667, 0.5, 0.1062], ["Si", 0.8333, 0.8333, 0.1062], ["Si", 0.6667, 1.0, 0.1062], ["Si", 0.8333, 0.3333, 0.1062], ["Si", 0.0, 0.6667, 0.1062], ["Si", 0.0, 0.1667, 0.1062], ["C", 0.1667, 0.6667, 0.1195], ["C", 0.3333, 0.0, 0.1195], ["C", 0.1667, 0.1667, 0.1195], ["C", 0.3333, 0.5, 0.1195], ["C", 0.5, 0.8333, 0.1195], ["C", 0.5, 0.3333, 0.1195], ["C", 0.6667, 0.6667, 0.1195], ["C", 0.8333, 0.0, 0.1195], ["C", 0.6667, 0.1667, 0.1195], ["C", 0.8333, 0.5, 0.1195], ["C", 0.0, 0.8333, 0.1195], ["C", 0.0, 0.3333, 0.1195], ["Si", 0.1667, 0.6667, 0.1593], ["Si", 0.3333, 0.0, 0.1593], ["Si", 0.1667, 0.1667, 0.1593], ["Si", 0.3333, 0.5, 0.1593], ["Si", 0.5, 0.8333, 0.1593], ["Si", 0.5, 0.3333, 0.1593], ["Si", 0.6667, 0.6667, 0.1593], ["Si", 0.8333, 0.0, 0.1593], ["Si", 0.6667, 0.1667, 0.1593], ["Si", 0.8333, 0.5, 0.1593], ["Si", 0.0, 0.8333, 0.1593], ["Si", 0.0, 0.3333, 0.1593], ["C", 1.0, 0.5, 0.1724], ["C", 0.1667, 0.8333, 0.1724], ["C", 0.0, 0.0, 0.1724], ["C", 0.1667, 0.3333, 0.1724], ["C", 0.3333, 0.6667, 0.1724], ["C", 0.3333, 0.1667, 0.1724], ["C", 0.5, 0.5, 0.1724], ["C", 0.6667, 0.8333, 0.1724], ["C", 0.5, 1.0, 0.1724], ["C", 0.6667, 0.3333, 0.1724], ["C", 0.8333, 0.6667, 0.1724], ["C", 0.8333, 0.1667, 0.1724], ["Si", 1.0, 0.5, 0.2123], ["Si", 0.1667, 0.8333, 0.2123], ["Si", 0.0, 0.0, 0.2123], ["Si", 0.1667, 0.3333, 0.2123], ["Si", 0.3333, 0.6667, 0.2123], ["Si", 0.3333, 0.1667, 0.2123], ["Si", 0.5, 0.5, 0.2123], ["Si", 0.6667, 0.8333, 0.2123], ["Si", 0.5, 1.0, 0.2123], ["Si", 0.6667, 0.3333, 0.2123], ["Si", 0.8333, 0.6667, 0.2123], ["Si", 0.8333, 0.1667, 0.2123], ["C", 0.1667, 0.6667, 0.2256], ["C", 0.3333, 0.0, 0.2256], ["C", 0.1667, 0.1667, 0.2256], ["C", 0.3333, 0.5, 0.2256], ["C", 0.5, 0.8333, 0.2256], ["C", 0.5, 0.3333, 0.2256], ["C", 0.6667, 0.6667, 0.2256], ["C", 0.8333, 0.0, 0.2256], ["C", 0.6667, 0.1667, 0.2256], ["C", 0.8333, 0.5, 0.2256], ["C", 0.0, 0.8333, 0.2256], ["C", 0.0, 0.3333, 0.2256], ["H", 0.1667, 0.6667, 0.2482], ["H", 0.3333, 0.0, 0.2482], ["H", 0.1667, 0.1667, 0.2482], ["H", 0.3333, 0.5, 0.2482], ["H", 0.5, 0.8333, 0.2482], ["H", 0.5, 0.3333, 0.2482], ["H", 0.6667, 0.6667, 0.2482], ["H", 0.8333, 0.0, 0.2482], ["H", 0.6667, 0.1667, 0.2482], ["H", 0.8333, 0.5, 0.2482], ["H", 0.0, 0.8333, 0.2482], ["H", 0.0, 0.3333, 0.2482], ["O", 0.786, 0.7872, 0.8412], ["O", 0.4781, 0.519, 0.7407], ["O", 0.9158, 0.5072, 0.8578], ["B", 0.1324, 0.415, 0.7606], ["Hf", 0.9896, 0.6287, 0.9338], ["B", 0.369, 0.4101, 0.7553], ["B", 0.8268, 0.7887, 0.8688], ["O", 0.8366, 0.8958, 0.9323], ["O", 0.2133, 0.1184, 0.6997], ["O", 0.4716, 0.0563, 0.7028], ["Hf", 0.441, 0.9893, 0.7943], ["B", 0.0422, 0.6105, 0.8705], ["O", 0.6516, 0.9396, 0.6698], ["B", 0.6067, 0.3056, 0.8302], ["O", 0.1733, 0.4566, 0.6568], ["O", 0.3438, 0.6819, 0.6118], ["O", 0.7859, 0.2948, 0.7191], ["B", 0.2105, 0.8939, 0.6374], ["B", 0.0657, 0.3904, 0.9061], ["O", 0.9638, 0.0251, 0.6632], ["O", 0.1853, 0.5528, 0.7714], ["O", 0.4008, 0.3272, 0.7731], ["O", 0.0817, 0.0538, 0.7774], ["O", 0.3829, 0.57, 0.7966], ["O", 0.5962, 0.229, 0.8537], ["B", 0.4604, 0.4159, 0.6786], ["O", 0.8326, 0.6759, 0.9651], ["O", 0.1381, 0.3965, 0.8818], ["O", 0.4886, 0.4679, 0.9674], ["O", 0.9802, 0.0377, 0.7169], ["O", 0.0005, 0.9848, 0.6144], ["O", 0.4056, 0.3934, 0.822], ["B", 0.3595, 0.4929, 0.8207], ["O", 0.678, 0.3175, 0.6113], ["B", 0.8492, 0.5401, 0.8367], ["B", 0.732, 0.2411, 0.6262], ["O", 0.3528, 0.2042, 0.9665], ["O", 0.2961, 0.5127, 0.8437], ["O", 0.2097, 0.9602, 0.8871], ["Hf", 0.671, 0.1232, 0.6907], ["O", 0.928, 0.6587, 0.7019], ["O", 0.8178, 0.7462, 0.6707], ["B", 0.1063, 0.0403, 0.7199], ["B", 0.4821, 0.7068, 0.9525], ["O", 0.1798, 0.7574, 0.7075], ["B", 0.8812, 0.6667, 0.6749], ["O", 0.0315, 0.9968, 0.9647], ["O", 0.4118, 0.6636, 0.6674], ["O", 0.8767, 0.1881, 0.965], ["B", 0.1662, 0.364, 0.6348], ["Hf", 0.6979, 0.6877, 0.9283], ["B", 0.3288, 0.906, 0.9512], ["O", 0.9889, 0.322, 0.7597], ["O", 0.1713, 0.6212, 0.8641], ["O", 0.329, 0.4196, 0.6844], ["O", 0.9799, 0.5241, 0.6124], ["Hf", 0.4941, 0.831, 0.6371], ["O", 0.8958, 0.8363, 0.7954], ["O", 0.5691, 0.486, 0.6969], ["O", 0.2703, 0.9957, 0.7812], ["B", 0.9366, 0.9704, 0.7843], ["Hf", 0.7811, 0.8877, 0.6928], ["O", 0.6797, 0.3437, 0.9651], ["O", 0.196, 0.8315, 0.9661], ["B", 0.2004, 0.5088, 0.8627], ["O", 0.1552, 0.3914, 0.6082], ["O", 0.6467, 0.8258, 0.6137], ["O", 0.4616, 0.3371, 0.6561], ["B", 0.0629, 0.8584, 0.8919], ["O", 0.4601, 0.0394, 0.8851], ["B", 0.4447, 0.3343, 0.9542], ["B", 0.6633, 0.3953, 0.9394], ["B", 0.0275, 0.9855, 0.6422], ["B", 0.0094, 0.2615, 0.9513], ["O", 0.9187, 0.6768, 0.8258], ["O", 0.6283, 0.1078, 0.7759], ["O", 0.3545, 0.6715, 0.9661], ["O", 0.1505, 0.9687, 0.7378], ["O", 0.1698, 0.2445, 0.6427], ["O", 0.8441, 0.0182, 0.7797], ["B", 0.9132, 0.5903, 0.6259], ["B", 0.4968, 0.0831, 0.8575], ["O", 0.1727, 0.8407, 0.6115], ["Hf", 0.1042, 0.2222, 0.6824], ["O", 0.2264, 0.37, 0.7504], ["O", 0.1301, 0.9451, 0.6525], ["O", 0.6163, 0.7841, 0.9671], ["O", 0.5077, 0.9929, 0.6121], ["B", 0.4348, 0.326, 0.8005], ["O", 0.9535, 0.2699, 0.6927], ["O", 0.7718, 0.5077, 0.9251], ["O", 0.029, 0.5042, 0.7106], ["O", 0.8445, 0.6519, 0.6119], ["O", 0.5004, 0.2465, 0.809], ["O", 0.1385, 0.3235, 0.9665], ["O", 0.4592, 0.9787, 0.9655], ["O", 0.4989, 0.6648, 0.927], ["B", 0.1683, 0.0041, 0.767], ["O", 0.7286, 0.6979, 0.8882], ["O", 0.3205, 0.8935, 0.9231], ["O", 0.9207, 0.598, 0.6547], ["O", 0.8164, 0.1921, 0.6127], ["O", 0.4482, 0.9904, 0.8358], ["O", 0.478, 0.4599, 0.6131], ["O", 0.0342, 0.7044, 0.8903], ["B", 0.923, 0.3632, 0.7078], ["O", 0.717, 0.4429, 0.8259], ["B", 0.8646, 0.7682, 0.8204], ["B", 0.311, 0.5281, 0.6691], ["B", 0.3292, 0.9646, 0.8977], ["Hf", 0.7995, 0.1398, 0.7554], ["O", 0.0182, 0.2698, 0.9229], ["B", 0.5694, 0.5781, 0.7184], ["Hf", 0.2726, 0.9536, 0.6925], ["O", 0.5225, 0.3469, 0.9303], ["O", 0.7303, 0.0199, 0.7203], ["O", 0.3736, 0.7844, 0.787], ["O", 0.3138, 0.8913, 0.6542], ["O", 0.7086, 0.2244, 0.6542], ["O", 0.3657, 0.1982, 0.6137], ["O", 0.9678, 0.8826, 0.8759], ["B", 0.9663, 0.9174, 0.9405], ["B", 0.4353, 0.3309, 0.6273], ["O", 0.6579, 0.7216, 0.7172], ["B", 0.0445, 0.6383, 0.7065], ["B", 0.3147, 0.6405, 0.7847], ["O", 0.0397, 0.4977, 0.9139], ["O", 0.0281, 0.8478, 0.9254], ["O", 0.004, 0.5263, 0.9676]]}, "structure_after_r2scan": {"lattice_angstrom": [[9.228, 5.328, 0.0], [-9.228, 5.328, 0.0], [0.0, 0.0, 47.432]], "sites_fractional": [["Si", 0.997, 0.5029, 0.5774], ["Si", 0.1683, 0.8346, 0.577], ["Si", 0.9992, 0.9981, 0.5793], ["Si", 0.1631, 0.3392, 0.576], ["Si", 0.3348, 0.6679, 0.5776], ["Si", 0.3385, 0.172, 0.5784], ["Si", 0.4965, 0.4937, 0.5781], ["Si", 0.6632, 0.8316, 0.5791], ["Si", 0.5006, 0.9976, 0.5781], ["Si", 0.6687, 0.3291, 0.5768], ["Si", 0.8335, 0.6626, 0.5775], ["Si", 0.8296, 0.1695, 0.5779], ["C", 0.1666, 0.6669, 0.5646], ["C", 0.3342, 0.0028, 0.5654], ["C", 0.1665, 0.1682, 0.5665], ["C", 0.3347, 0.5006, 0.5641], ["C", 0.5003, 0.8329, 0.5637], ["C", 0.5031, 0.3331, 0.5641], ["C", 0.6655, 0.6645, 0.5664], ["C", 0.8334, 0.0008, 0.5666], ["C", 0.6639, 0.1631, 0.5634], ["C", 0.8309, 0.4981, 0.5633], ["C", 0.9995, 0.8331, 0.5649], ["C", 0.9952, 0.3345, 0.5638], ["Si", 0.1666, 0.6665, 0.5248], ["Si", 0.334, 0.0009, 0.5251], ["Si", 0.1665, 0.1666, 0.5254], ["Si", 0.3343, 0.5007, 0.5246], ["Si", 0.5003, 0.8334, 0.5247], ["Si", 0.5008, 0.3332, 0.5246], ["Si", 0.666, 0.6659, 0.5255], ["Si", 0.8331, 0.0002, 0.5256], ["Si", 0.666, 0.1656, 0.5244], ["Si", 0.8327, 0.4993, 0.5243], ["Si", 0.9997, 0.8333, 0.5249], ["Si", 0.9984, 0.3336, 0.5245], ["C", 0.1667, 0.5, 0.5115], ["C", 0.3333, 0.8333, 0.5115], ["C", 0.1667, 1.0, 0.5115], ["C", 0.3333, 0.3333, 0.5115], ["C", 0.5, 0.6667, 0.5115], ["C", 0.5, 0.1667, 0.5115], ["C", 0.6667, 0.5, 0.5115], ["C", 0.8333, 0.8333, 0.5115], ["C", 0.6667, 1.0, 0.5115], ["C", 0.8333, 0.3333, 0.5115], ["C", 0.0, 0.6667, 0.5115], ["C", 0.0, 0.1667, 0.5115], ["Si", 0.1667, 0.5, 0.4716], ["Si", 0.3333, 0.8333, 0.4716], ["Si", 0.1667, 1.0, 0.4716], ["Si", 0.3333, 0.3333, 0.4716], ["Si", 0.5, 0.6667, 0.4716], ["Si", 0.5, 0.1667, 0.4716], ["Si", 0.6667, 0.5, 0.4716], ["Si", 0.8333, 0.8333, 0.4716], ["Si", 0.6667, 1.0, 0.4716], ["Si", 0.8333, 0.3333, 0.4716], ["Si", 0.0, 0.6667, 0.4716], ["Si", 0.0, 0.1667, 0.4716], ["C", 0.1667, 0.6667, 0.4583], ["C", 0.3333, 0.0, 0.4583], ["C", 0.1667, 0.1667, 0.4583], ["C", 0.3333, 0.5, 0.4583], ["C", 0.5, 0.8333, 0.4583], ["C", 0.5, 0.3333, 0.4583], ["C", 0.6667, 0.6667, 0.4583], ["C", 0.8333, 0.0, 0.4583], ["C", 0.6667, 0.1667, 0.4583], ["C", 0.8333, 0.5, 0.4583], ["C", 0.0, 0.8333, 0.4583], ["C", 0.0, 0.3333, 0.4583], ["Si", 0.1667, 0.6667, 0.4185], ["Si", 0.3333, 0.0, 0.4185], ["Si", 0.1667, 0.1667, 0.4185], ["Si", 0.3333, 0.5, 0.4185], ["Si", 0.5, 0.8333, 0.4185], ["Si", 0.5, 0.3333, 0.4185], ["Si", 0.6667, 0.6667, 0.4185], ["Si", 0.8333, 0.0, 0.4185], ["Si", 0.6667, 0.1667, 0.4185], ["Si", 0.8333, 0.5, 0.4185], ["Si", 0.0, 0.8333, 0.4185], ["Si", 0.0, 0.3333, 0.4185], ["C", 1.0, 0.5, 0.4054], ["C", 0.1667, 0.8333, 0.4054], ["C", 0.0, 0.0, 0.4054], ["C", 0.1667, 0.3333, 0.4054], ["C", 0.3333, 0.6667, 0.4054], ["C", 0.3333, 0.1667, 0.4054], ["C", 0.5, 0.5, 0.4054], ["C", 0.6667, 0.8333, 0.4054], ["C", 0.5, 1.0, 0.4054], ["C", 0.6667, 0.3333, 0.4054], ["C", 0.8333, 0.6667, 0.4054], ["C", 0.8333, 0.1667, 0.4054], ["Si", 1.0, 0.5, 0.3654], ["Si", 0.1667, 0.8333, 0.3654], ["Si", 0.0, 0.0, 0.3654], ["Si", 0.1667, 0.3333, 0.3654], ["Si", 0.3333, 0.6667, 0.3654], ["Si", 0.3333, 0.1667, 0.3654], ["Si", 0.5, 0.5, 0.3654], ["Si", 0.6667, 0.8333, 0.3654], ["Si", 0.5, 1.0, 0.3654], ["Si", 0.6667, 0.3333, 0.3654], ["Si", 0.8333, 0.6667, 0.3654], ["Si", 0.8333, 0.1667, 0.3654], ["C", 0.1667, 0.6667, 0.3521], ["C", 0.3333, 0.0, 0.3521], ["C", 0.1667, 0.1667, 0.3521], ["C", 0.3333, 0.5, 0.3521], ["C", 0.5, 0.8333, 0.3521], ["C", 0.5, 0.3333, 0.3521], ["C", 0.6667, 0.6667, 0.3521], ["C", 0.8333, 0.0, 0.3521], ["C", 0.6667, 0.1667, 0.3521], ["C", 0.8333, 0.5, 0.3521], ["C", 0.0, 0.8333, 0.3521], ["C", 0.0, 0.3333, 0.3521], ["H", 0.1667, 0.6667, 0.3296], ["H", 0.3333, 0.0, 0.3296], ["H", 0.1667, 0.1667, 0.3296], ["H", 0.3333, 0.5, 0.3296], ["H", 0.5, 0.8333, 0.3296], ["H", 0.5, 0.3333, 0.3296], ["H", 0.6667, 0.6667, 0.3296], ["H", 0.8333, 0.0, 0.3296], ["H", 0.6667, 0.1667, 0.3296], ["H", 0.8333, 0.5, 0.3296], ["H", 0.0, 0.8333, 0.3296], ["H", 0.0, 0.3333, 0.3296], ["Si", 0.001, 0.5031, 1.0], ["Si", 0.1706, 0.8328, 0.0012], ["Si", 0.0044, 0.9988, 0.9989], ["Si", 0.1606, 0.3319, 0.0005], ["Si", 0.3356, 0.6661, 0.0005], ["Si", 0.3343, 0.1726, 0.0007], ["Si", 0.498, 0.4941, 0.0017], ["Si", 0.659, 0.8269, 0.0006], ["Si", 0.4935, 0.9975, 0.9996], ["Si", 0.671, 0.3357, 0.9992], ["Si", 0.8343, 0.6682, 0.9995], ["Si", 0.8392, 0.1687, 0.999], ["C", 0.1697, 0.6664, 0.0136], ["C", 0.3324, 0.0038, 0.0134], ["C", 0.1655, 0.1673, 0.0132], ["C", 0.3318, 0.4975, 0.013], ["C", 0.4985, 0.8348, 0.0139], ["C", 0.5036, 0.3323, 0.0142], ["C", 0.6656, 0.664, 0.0132], ["C", 0.8326, 0.9962, 0.0111], ["C", 0.667, 0.1647, 0.0107], ["C", 0.8339, 0.5016, 0.0131], ["C", 0.0024, 0.8325, 0.0129], ["C", 0.9984, 0.3354, 0.0141], ["Si", 0.1672, 0.6662, 0.0532], ["Si", 0.333, 0.0009, 0.0532], ["Si", 0.1662, 0.1665, 0.053], ["Si", 0.3325, 0.4993, 0.0531], ["Si", 0.4996, 0.8338, 0.0533], ["Si", 0.5011, 0.3331, 0.0535], ["Si", 0.6667, 0.6658, 0.0531], ["Si", 0.8332, 0.9992, 0.0523], ["Si", 0.6668, 0.1662, 0.0522], ["Si", 0.8332, 0.5002, 0.0529], ["Si", 0.0005, 0.8331, 0.0529], ["Si", 0.9995, 0.3339, 0.0533], ["C", 0.1667, 0.5, 0.0662], ["C", 0.3333, 0.8333, 0.0662], ["C", 0.1667, 1.0, 0.0662], ["C", 0.3333, 0.3333, 0.0662], ["C", 0.5, 0.6667, 0.0662], ["C", 0.5, 0.1667, 0.0662], ["C", 0.6667, 0.5, 0.0662], ["C", 0.8333, 0.8333, 0.0662], ["C", 0.6667, 1.0, 0.0662], ["C", 0.8333, 0.3333, 0.0662], ["C", 0.0, 0.6667, 0.0662], ["C", 0.0, 0.1667, 0.0662], ["Si", 0.1667, 0.5, 0.1062], ["Si", 0.3333, 0.8333, 0.1062], ["Si", 0.1667, 1.0, 0.1062], ["Si", 0.3333, 0.3333, 0.1062], ["Si", 0.5, 0.6667, 0.1062], ["Si", 0.5, 0.1667, 0.1062], ["Si", 0.6667, 0.5, 0.1062], ["Si", 0.8333, 0.8333, 0.1062], ["Si", 0.6667, 1.0, 0.1062], ["Si", 0.8333, 0.3333, 0.1062], ["Si", 0.0, 0.6667, 0.1062], ["Si", 0.0, 0.1667, 0.1062], ["C", 0.1667, 0.6667, 0.1195], ["C", 0.3333, 0.0, 0.1195], ["C", 0.1667, 0.1667, 0.1195], ["C", 0.3333, 0.5, 0.1195], ["C", 0.5, 0.8333, 0.1195], ["C", 0.5, 0.3333, 0.1195], ["C", 0.6667, 0.6667, 0.1195], ["C", 0.8333, 0.0, 0.1195], ["C", 0.6667, 0.1667, 0.1195], ["C", 0.8333, 0.5, 0.1195], ["C", 0.0, 0.8333, 0.1195], ["C", 0.0, 0.3333, 0.1195], ["Si", 0.1667, 0.6667, 0.1593], ["Si", 0.3333, 0.0, 0.1593], ["Si", 0.1667, 0.1667, 0.1593], ["Si", 0.3333, 0.5, 0.1593], ["Si", 0.5, 0.8333, 0.1593], ["Si", 0.5, 0.3333, 0.1593], ["Si", 0.6667, 0.6667, 0.1593], ["Si", 0.8333, 0.0, 0.1593], ["Si", 0.6667, 0.1667, 0.1593], ["Si", 0.8333, 0.5, 0.1593], ["Si", 0.0, 0.8333, 0.1593], ["Si", 0.0, 0.3333, 0.1593], ["C", 1.0, 0.5, 0.1724], ["C", 0.1667, 0.8333, 0.1724], ["C", 0.0, 0.0, 0.1724], ["C", 0.1667, 0.3333, 0.1724], ["C", 0.3333, 0.6667, 0.1724], ["C", 0.3333, 0.1667, 0.1724], ["C", 0.5, 0.5, 0.1724], ["C", 0.6667, 0.8333, 0.1724], ["C", 0.5, 1.0, 0.1724], ["C", 0.6667, 0.3333, 0.1724], ["C", 0.8333, 0.6667, 0.1724], ["C", 0.8333, 0.1667, 0.1724], ["Si", 1.0, 0.5, 0.2123], ["Si", 0.1667, 0.8333, 0.2123], ["Si", 0.0, 0.0, 0.2123], ["Si", 0.1667, 0.3333, 0.2123], ["Si", 0.3333, 0.6667, 0.2123], ["Si", 0.3333, 0.1667, 0.2123], ["Si", 0.5, 0.5, 0.2123], ["Si", 0.6667, 0.8333, 0.2123], ["Si", 0.5, 1.0, 0.2123], ["Si", 0.6667, 0.3333, 0.2123], ["Si", 0.8333, 0.6667, 0.2123], ["Si", 0.8333, 0.1667, 0.2123], ["C", 0.1667, 0.6667, 0.2256], ["C", 0.3333, 0.0, 0.2256], ["C", 0.1667, 0.1667, 0.2256], ["C", 0.3333, 0.5, 0.2256], ["C", 0.5, 0.8333, 0.2256], ["C", 0.5, 0.3333, 0.2256], ["C", 0.6667, 0.6667, 0.2256], ["C", 0.8333, 0.0, 0.2256], ["C", 0.6667, 0.1667, 0.2256], ["C", 0.8333, 0.5, 0.2256], ["C", 0.0, 0.8333, 0.2256], ["C", 0.0, 0.3333, 0.2256], ["H", 0.1667, 0.6667, 0.2482], ["H", 0.3333, 0.0, 0.2482], ["H", 0.1667, 0.1667, 0.2482], ["H", 0.3333, 0.5, 0.2482], ["H", 0.5, 0.8333, 0.2482], ["H", 0.5, 0.3333, 0.2482], ["H", 0.6667, 0.6667, 0.2482], ["H", 0.8333, 0.0, 0.2482], ["H", 0.6667, 0.1667, 0.2482], ["H", 0.8333, 0.5, 0.2482], ["H", 0.0, 0.8333, 0.2482], ["H", 0.0, 0.3333, 0.2482], ["O", 0.7973, 0.7928, 0.8414], ["O", 0.4869, 0.5032, 0.7427], ["O", 0.9107, 0.4964, 0.8629], ["B", 0.143, 0.4024, 0.7626], ["Hf", 0.9891, 0.6403, 0.9355], ["B", 0.3808, 0.3993, 0.7586], ["B", 0.8388, 0.7956, 0.8689], ["O", 0.8372, 0.9008, 0.9322], ["O", 0.215, 0.0976, 0.7018], ["O", 0.4745, 0.0536, 0.7009], ["Hf", 0.4516, 0.9789, 0.7957], ["B", 0.0389, 0.5845, 0.8788], ["O", 0.6551, 0.9384, 0.6696], ["B", 0.6103, 0.2931, 0.8347], ["O", 0.1914, 0.477, 0.6542], ["O", 0.3463, 0.68, 0.6114], ["O", 0.8, 0.285, 0.7187], ["B", 0.2063, 0.8892, 0.6374], ["B", 0.0613, 0.3918, 0.9046], ["O", 0.9597, 0.0187, 0.6632], ["O", 0.1967, 0.5424, 0.7723], ["O", 0.4157, 0.3213, 0.777], ["O", 0.0818, 0.0272, 0.7796], ["O", 0.3932, 0.5625, 0.7982], ["O", 0.6032, 0.2119, 0.8573], ["B", 0.4593, 0.4119, 0.6785], ["O", 0.8409, 0.6807, 0.9649], ["O", 0.1431, 0.3947, 0.8824], ["O", 0.4891, 0.4685, 0.9668], ["O", 0.9791, 0.0121, 0.7177], ["O", 0.9979, 0.9869, 0.6139], ["O", 0.4161, 0.3913, 0.8254], ["B", 0.3708, 0.4915, 0.8232], ["O", 0.6792, 0.3151, 0.6115], ["B", 0.8497, 0.5304, 0.8415], ["B", 0.7367, 0.241, 0.6261], ["O", 0.3514, 0.2043, 0.9661], ["O", 0.3067, 0.5181, 0.8451], ["O", 0.2205, 0.9564, 0.888], ["Hf", 0.6737, 0.1185, 0.6901], ["O", 0.03, 0.7298, 0.6954], ["O", 0.8347, 0.7414, 0.6747], ["B", 0.1051, 0.0155, 0.7215], ["B", 0.4833, 0.7085, 0.9521], ["O", 0.2378, 0.7478, 0.7131], ["B", 0.9214, 0.6863, 0.674], ["O", 0.0311, 0.0024, 0.965], ["O", 0.4295, 0.6625, 0.6673], ["O", 0.8735, 0.1875, 0.9651], ["B", 0.1666, 0.3668, 0.6356], ["Hf", 0.6999, 0.6925, 0.928], ["B", 0.3254, 0.8951, 0.9516], ["O", 0.9987, 0.3109, 0.7606], ["O", 0.1697, 0.6159, 0.8649], ["O", 0.3286, 0.4161, 0.6845], ["O", 0.98, 0.5193, 0.6117], ["Hf", 0.4957, 0.8272, 0.6366], ["O", 0.8855, 0.8087, 0.7947], ["O", 0.5666, 0.4759, 0.6973], ["O", 0.2828, 0.9869, 0.7818], ["B", 0.9337, 0.9454, 0.784], ["Hf", 0.7771, 0.8772, 0.6935], ["O", 0.6803, 0.3447, 0.9646], ["O", 0.1914, 0.8273, 0.9663], ["B", 0.2073, 0.5117, 0.8637], ["O", 0.1511, 0.3807, 0.6082], ["O", 0.6485, 0.8252, 0.6133], ["O", 0.4612, 0.3373, 0.6555], ["B", 0.0718, 0.8586, 0.8923], ["O", 0.4651, 0.0113, 0.8866], ["B", 0.4444, 0.3339, 0.954], ["B", 0.6629, 0.398, 0.9392], ["B", 0.0257, 0.9845, 0.6415], ["B", 0.0059, 0.2664, 0.9518], ["O", 0.9154, 0.6637, 0.8288], ["O", 0.6339, 0.0966, 0.7758], ["O", 0.3551, 0.6719, 0.9656], ["O", 0.1492, 0.944, 0.7396], ["O", 0.1645, 0.2455, 0.6448], ["O", 0.8472, 0.9987, 0.7773], ["B", 0.9163, 0.5869, 0.6255], ["B", 0.5085, 0.0644, 0.8597], ["O", 0.1729, 0.8376, 0.6113], ["Hf", 0.1112, 0.2037, 0.6845], ["O", 0.2368, 0.3551, 0.7538], ["O", 0.1297, 0.9471, 0.6511], ["O", 0.6172, 0.7853, 0.9669], ["O", 0.5062, 0.9902, 0.6122], ["B", 0.444, 0.3193, 0.8046], ["O", 0.0003, 0.2918, 0.697], ["O", 0.7707, 0.5135, 0.9253], ["O", 0.0216, 0.5125, 0.713], ["O", 0.8475, 0.6498, 0.612], ["O", 0.5027, 0.2343, 0.8137], ["O", 0.1365, 0.324, 0.9662], ["O", 0.4558, 0.975, 0.9654], ["O", 0.5009, 0.6694, 0.9263], ["B", 0.1719, 0.9837, 0.7686], ["O", 0.7385, 0.708, 0.8885], ["O", 0.3135, 0.8697, 0.9238], ["O", 0.9312, 0.5974, 0.6542], ["O", 0.8173, 0.1899, 0.6122], ["O", 0.4685, 0.9775, 0.837], ["O", 0.4775, 0.4594, 0.6127], ["O", 0.0379, 0.7058, 0.8935], ["B", 0.9416, 0.3668, 0.71], ["O", 0.7168, 0.4313, 0.8304], ["B", 0.8646, 0.7547, 0.8212], ["B", 0.3194, 0.5299, 0.6687], ["B", 0.333, 0.947, 0.8986], ["Hf", 0.8074, 0.1307, 0.7554], ["O", 0.0102, 0.2821, 0.9236], ["B", 0.5676, 0.5658, 0.7193], ["Hf", 0.2722, 0.9298, 0.6944], ["O", 0.5219, 0.3459, 0.93], ["O", 0.7403, 0.0176, 0.7196], ["O", 0.3855, 0.7764, 0.7869], ["O", 0.3033, 0.8768, 0.6547], ["O", 0.7206, 0.2269, 0.6545], ["O", 0.3624, 0.1981, 0.6133], ["O", 0.9809, 0.8852, 0.8755], ["B", 0.967, 0.9239, 0.9408], ["B", 0.4341, 0.3306, 0.6268], ["O", 0.6497, 0.7103, 0.7171], ["B", 0.096, 0.655, 0.7075], ["B", 0.3252, 0.6316, 0.7858], ["O", 0.0265, 0.5008, 0.9073], ["O", 0.031, 0.8559, 0.9262], ["O", 0.0056, 0.5197, 0.9659]]}, "definitions": "The barrier for holes is the channel's valence edge less the insulator's, and that for electrons is the insulator's conduction edge less the channel's. By our own rule, the glass's valence edge passes over one filled level for every 20 anions, which in oxides usually puts it 0.2 to 0.7 eV under the highest, and with nitrogen can put it further. Its conduction edge passes over up to as many empty levels that are spread over fewer than ten atoms.", "run_times": ["r²SCAN and HSE06 on the channel's crystal (8 atoms): 8 s on 16 vCPUs (Intel Xeon).", "melt, quench and vibrations of the glass with PET-MAD, 6 runs (117 atoms): 2,475 to 3,810 s each on 4 vCPUs (AMD EPYC).", "r²SCAN relaxation of the glass in the DFT code, 6 runs (117 atoms): 193 to 796 s each on 16 vCPUs (AMD EPYC).", "levels of the glass in the DFT code, once with HSE06 and twice with dielectric-dependent PBE0, 6 runs (117 atoms): 282 to 565 s each on 16 vCPUs (AMD EPYC, Intel Xeon).", "melt and quench of the insulator on the channel with PET-MAD, 10 runs (297 atoms): 1,082 to 5,995 s each on 16 vCPUs (AMD EPYC).", "r²SCAN relaxation of the stack in the DFT code, 10 runs (393 atoms): 210 to 457 s each on 16 vCPUs (AMD EPYC, Intel Xeon)."]}